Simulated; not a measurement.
{"step": "SiCl4* → SiCl3* + Cl*", "face": "Mo(321)", "about": "Part of a network of reactions for the thermal atomic layer deposition of Mo on itself. The slab was cut from the crystal at rev-vdW-DF2's lattice (a = 3.149 Å), and is 8.2 Å thick, with its lowest 45% of atoms held. It has narrow (110) terraces, between close-packed steps. In rev-vdW-DF2's tests of this slab with Cl, CO and an adatom, a finer k-mesh than the energies' moved an energy of adsorption by up to 0.02 eV (0.9%), a wider cell (where the site was the same) by 0.010 eV (0.5%), and more held layers by 0.007 eV (0.4%), where the percentages are of those energies' mean size.", "method": "Plane-wave PAW DFT in our DFT code. rev-vdW-DF2 made the structures and vibrations, from starts that learned potentials proposed, and r²SCAN+rVV10, optB88-vdW and RPBE are single points on those structures. optB88-vdW is close kin to rev-vdW-DF2, so their agreement shows little, and RPBE has no dispersion, so it binds large fragments too weakly. A star marks what is adsorbed. Each fragment is alone in its cell on a clean face, where a film that grows is crowded and rough. Energies are electronic, with no zero-point energy unless they say so. The slab is Mo66, with its lowest 30 atoms held, in a cell of 1.11 nm² by 27.5 Å, with a dipole correction. Its k-mesh is 2×2 shifted for structures and 3×3 for energies, which are extrapolated from a Gaussian smearing of 0.2 eV. Each energy had a search for lower electronic states. rev-vdW-DF2's also tested for a magnet, and the other methods have spin only where it found one. Wavenumbers are with the slab held still, so by the reduced mass the stretch of a bond to one of its atoms is too low, by up to about half where that atom is much the lighter. Reactants and products are each at their lowest found, and apart, from runs that aren't among those timed here. For a metal complex that any cycle doses, a whole silane, H2, O2, O3 and N2O, that is only among the forms in which it lands from the gas. Free molecules and solids were relaxed in rev-vdW-DF2 too, in cells and meshes of their own, and each method has one cutoff for them and the slab. Atoms count as bonded within 1.22 times the sum of their covalent radii plus 0.1 Å, and hollows of different stacking aren't told apart.", "search": "The learned potential PET-MAD began 18 scans and 40 guesses with the bonds half made, and refined the lowest, which it also tried at 24 other places. Another learned potential climbed from 32 copies of the lowest tops. DFT tried 4 of the lowest paths, and a lower one may exist. Moves between sites and conformers are taken to be faster than the step. One calculator jumped between all these structures, which is the likely cause of any warning on its trajectory's energy.", "known_errors": ["Against 15 barriers of small molecules on Ru, Rh, Ir and NiAl, derived from measurements (three are those of functionals that match molecular beams, one of them RPBE), the mean absolute error was 0.41 eV (46% of the mean size) in rev-vdW-DF2, 0.50 (55%) in r²SCAN+rVV10, 0.35 (39%) in optB88-vdW and 0.16 (18%) in RPBE. On average rev-vdW-DF2 put the 7 from the gas 0.56 eV (77%) too low, the 5 splittings on the surface 0.29 eV (31%) too low and the 3 recombinations 0.28 eV (22%) too high. In rev-vdW-DF2, 29 differences between them of over 0.2 eV (0.87 on average) were 58% off, and 86% had the right sign. So rev-vdW-DF2 missed our pass mark (0.2 eV and 25%, with differences under 50% off and 85% right in sign). RPBE met it. Trends between faces are barely tested. No measured case had a halogen, a precursor or a large ligand, or was on Mo or a silicide.", "A random 162 steps were searched again on PET-MAD alone, about three times as hard and from another seed. In rev-vdW-DF2 its top was over 0.1 eV lower (about 14% of a typical barrier) in 24, and that much higher in 11. Only 10 of the lower ones were converged saddles that lead to the products, and those were at most 0.5 eV lower.", "As a test of the program alone, VASP made r²SCAN+rVV10 single points on the same structures for 1099 steps of smaller fragments without spin. Its barriers differed from our DFT code's by a mean 0.004 eV (0.6% of their mean size), and by at most 0.03."], "outcome": "The top is a saddle that was converged on DFT's forces, with a negative curvature along its mode. DFT relaxations from its two sides gave the structures before and after it. Those could stop at 0.05 eV/Å, so either may be a shelf and no true minimum.", "top_above_the_reactants_eV": {"rev-vdW-DF2": 0.02, "r²SCAN+rVV10": 0.1, "optB88-vdW": 0.02, "RPBE": 0.13, "range": "0.11 eV, of values near zero (0.08 eV without RPBE)"}, "top_above_the_free_molecule_eV": {"rev-vdW-DF2": -0.76, "r²SCAN+rVV10": -0.79, "optB88-vdW": -0.84, "RPBE": 0.34, "range": "1.18 eV, 173% of their mean size (0.08 eV without RPBE)", "signs": "differ, but only by RPBE's"}, "reaction_energy_eV": {"rev-vdW-DF2": -2.26, "r²SCAN+rVV10": -2.26, "optB88-vdW": -2.28, "RPBE": -1.87, "range": "0.41 eV, 19% of their mean size (0.02 eV without RPBE)", "signs": "agree"}, "rates": {"about": "By transition-state theory, at kT/h over the highest in free energy of the top and the two sides, with no tunnelling, diffusion or count of equivalent paths. Where two fragments meet, a constant is per site, and is to be multiplied by both coverages. The adsorbate's atoms vibrate harmonically on a rigid slab, with imaginary modes and those under 50 cm⁻¹ raised to that, which understates the entropy of what is loosely bound.", "°C": [200, 300, 400], "forward": {"rev-vdW-DF2_zero_point_change_to_the_top_eV": -0.03, "rev-vdW-DF2_prefactor_over_the_top_at_300_°C_per_s": "8.1e+12", "log10_rate_constant_per_s": {"rev-vdW-DF2": [13.0, 13.0, 13.0], "r²SCAN+rVV10": [12.1, 12.3, 12.4], "optB88-vdW": [13.0, 13.0, 13.0], "RPBE": [11.8, 12.0, 12.2], "range": [1.2, 1.0, 0.8], "range_without_RPBE": [0.9, 0.7, 0.6]}}, "backward": {"rev-vdW-DF2_zero_point_change_to_the_top_eV": 0.01, "rev-vdW-DF2_prefactor_over_the_top_at_300_°C_per_s": "6.6e+12", "log10_rate_constant_per_s": {"rev-vdW-DF2": [-11.5, -7.3, -4.3], "r²SCAN+rVV10": [-12.4, -8.0, -4.9], "optB88-vdW": [-11.8, -7.5, -4.5], "RPBE": [-8.7, -4.9, -2.3], "range": [3.7, 3.1, 2.6], "range_without_RPBE": [0.9, 0.7, 0.6]}}, "from_the_gas": {"about": "Of an ideal gas that is trapped at every collision, and then either leaves or takes this step, on 15 sites a nm².", "collisions_per_site_and_s_at_10_Pa": [6200.0, 5600.0, 5200.0], "log10_chance_per_collision": {"rev-vdW-DF2": [0.0, 0.0, 0.0], "r²SCAN+rVV10": [0.0, 0.0, 0.0], "optB88-vdW": [0.0, 0.0, 0.0], "RPBE": [-6.6, -5.8, -5.2], "range": [6.6, 5.8, 5.2], "range_without_RPBE": [0.0, 0.0, 0.0]}}}, "in_rev-vdW-DF2": {"apart": {"SiCl4*": "Cl to 1 Mo (×2)", "Cl*": "Cl to 2 Mo", "SiCl3*": "Cl to 1 Mo (×2); Cl to 2 Mo"}, "along_the_path": {"before": {"eV_against_the_top_on_the_structures_mesh": -0.01, "parting_Si2–Cl4_Å": 2.12, "bonded": "Cl to 1 Mo (×2)"}, "top": {"eV_against_the_top_on_the_structures_mesh": 0.0, "parting_Si2–Cl4_Å": 2.17, "bonded": "Cl to 1 Mo (×2)"}, "after": {"eV_against_the_top_on_the_structures_mesh": -5.79, "parting_Si2–Cl4_Å": 4.11, "bonded": "Si to 6 Mo; Cl to 3 Mo; Cl to 2 Mo (×2)"}}, "at_the_top": {"bonds_to_the_slab_Å": {"Cl4–Mo(s)": [2.56], "Cl5–Mo(s)": [2.56]}, "own_bonds_Å": {"Cl1–Si2": 2.06, "Si2–Cl3": 2.1, "Si2–Cl4": 2.17, "Si2–Cl5": 2.17}, "bader_charge_e": -0.42, "bader_charges_e": {"Cl1": -0.7, "Si2": 2.46, "Cl3": -0.74, "Cl4": -0.72, "Cl5": -0.72}, "work_function_eV": {"clean": 4.45, "with_it": 4.15}, "d_band_centre_of_the_bonded_atoms_when_clean_eV": -0.15, "largest_move_of_a_slab_atom_Å": 0.13, "wavenumbers_cm-1": "61i 28 32 51 63 75 91 114 137 141 157 194 407 453 532", "structure_Å": "Cl1 0.00 0.00 5.17; Si2 -0.08 -0.14 3.12; Cl3 0.99 1.43 2.21; Cl4 -2.13 -0.07 2.41; Cl5 0.65 -2.08 2.47; Mo(s) -1.98 -0.93 0.00; Mo(s) 0.10 -2.81 0.08"}}, "notes": ["SiCl4* is taken as it lands from the gas, with no full bond from its Si to the slab. A form with one may be much lower, and may be the one in which it lands on another face.", "Past the top further bonds part, to give SiCl* + 3 Cl*, so the path doesn't end at the equation's products, and any backward rate follows only from detailed balance.", "In RPBE the reactant lies above the free molecule at this structure, so that method's rates here mean little."], "run_times": ["a search for a fragment's poses with the learned potential PET-MAD (71 atoms): 446 s on 16 vCPUs (Intel Xeon).", "a search for a step's saddles with the learned potential PET-MAD (71 atoms): 1,198 s on 16 vCPUs (AMD EPYC).", "rev-vdW-DF2 search for a saddle and its ends in our DFT code, with the learned potential PET-MAD choosing the steps, 2 runs (71 atoms): 1,550 to 2,350 s each on 16 vCPUs (AMD EPYC, Intel Xeon).", "rev-vdW-DF2 relaxation of a slab in our DFT code (66 atoms): 29 s on 16 vCPUs (AMD EPYC).", "rev-vdW-DF2 single point on a slab in our DFT code, with a search for lower electronic states, 3 runs (66 to 71 atoms): 27 to 1,216 s each on 16 vCPUs (AMD EPYC, Intel Xeon).", "r²SCAN+rVV10 single point on a slab in our DFT code, with a search for lower electronic states, 2 runs (66 to 71 atoms): 185 to 290 s each on 16 vCPUs (AMD EPYC).", "optB88-vdW single point on a slab in our DFT code, with a search for lower electronic states, 2 runs (66 to 71 atoms): 40 to 61 s each on 16 vCPUs (AMD EPYC).", "RPBE single point on a slab in our DFT code, with a search for lower electronic states, 2 runs (66 to 71 atoms): 35 to 43 s each on 16 vCPUs (AMD EPYC).", "searches for saddles and their ends with a learned potential, and not DFT (71 atoms): 17 s on one shared H100.", "rev-vdW-DF2 force constants of an adsorbate by finite differences in our DFT code (71 atoms): 690 s on 16 vCPUs (Intel Xeon)."]}